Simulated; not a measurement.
{"formula": "Ag2PdCl6", "space_group": "Pnnm", "property": "Bader charges", "method": {"name": "r²SCAN, with Bader's analysis of the density", "program": "our DFT code", "known_error": "In our tests on over 100 crystals, our DFT code's and VASP's mean charges of an element differed by 0.01 e in the median, and by about 0.3 e at most, in perchlorates, where our DFT code's match a calculation with all the electrons."}, "notes": ["A Bader charge is not an oxidation state: in a salt it's usually smaller, and in an alloy it also counts how the atoms share the space.", "Our own script averages the atoms' charges, and gives any maximum of the density on a bond between two like atoms of a non-metal or metalloid to those atoms.", "The remaining notes are on the crystal's structure and ground state.", "r²SCAN puts Cu's and Ag's filled d levels too high, so such a compound's gap is typically 1 to 2 eV too narrow, and can close."], "values": {"mean_charges_e": {"Ag": 0.71, "Pd": 1.0, "Cl": -0.4}, "mean_basin_volumes_Å3": {"Ag": 18.9, "Pd": 13.0, "Cl": 27.3}}, "structure": {"cell": {"a": 6.094, "b": 6.604, "c": 10.859}, "sites": [["Ag", "4e", 0, 0, 0.1851], ["Pd", "2c", 0, 0.5, 0], ["Cl", "4g", 0.2137, 0.2062, 0], ["Cl", "8h", 0.224, 0.6464, 0.1538]], "relaxed_in": "r²SCAN", "starting_structure": "a calculated one from the Open Quantum Materials Database"}, "ground_state": {"method": "r²SCAN", "program": "our DFT code", "energy_above_hull_meV_per_atom": 0, "magnetic_order": "none"}, "run_times": {"this_property": ["Our DFT code, r²SCAN single point with Bader charges (18 atoms, 90 k-points): 37 s on 4 vCPUs (Intel Xeon)."]}}